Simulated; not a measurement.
{"material": "WSi₂N₄ on phosphorene", "family": "stacked monolayers of unlike semiconductors", "design": {"first": "phosphorene", "second": "WSi2N4"}, "what": "The band offsets of one monolayer on another. The barrier for an electron is the second sheet's conduction edge less the first's, and for a hole the first's valence edge less the second's. Where a sheet's two faces are of different elements, the one named last faces the other sheet. A polar sheet's free structure may be given either way up. No sheet's stability was tested. Structures are Cartesian, in Å.", "method": "Each free sheet is relaxed in r²SCAN+rVV10 within its structure type, after a rough relaxation in PBEsol. Its band edges against the vacuum are HSE06's, with r²SCAN's shift by spin–orbit coupling. A slightly strained common cell, relaxed in r²SCAN+rVV10, adds the dipole that joining makes. It stands for a twisted or incommensurate stack, on which the spacing and binding depend. The sheets' mixing of states and screening of each other are left out, as are excitons, and an alloy is one ordered cell. All is in VASP, without spin polarisation.", "check_against_measurements": {"summary": "No barrier for electrons was scored against a measurement in this family. Five between dichalcogenides of Mo, W or Pt were missed by 0.07 eV on average (Baranowski 2017, Li 2021, Catanzaro 2023, Zhao 2024, Zhang 2025). The one that was found for another sheet, from MoS₂ into BN, is converted from two measurements for holes that disagree (Xing 2020, Huberich 2026), and the calculation is 1.3 eV under their mean. The barrier for holes failed its check, mostly through doubtful measurements that it missed by up to 2.8 eV, as from WSe₂ into SnS₂ (Zribi 2019). It was 0.4 to 0.5 eV too small into BN from three dichalcogenides (Ulstrup 2019, Sushko 2020, Magorrian 2022), and 0.4 too large from MoSe₂ into PbI₂ (Xiao 2020). From WS₂ into GaS it is 0.97 eV, against 0.58 for stoichiometric GaS and 0.92 for a sulphur-poor film (Lu 2021). The least change below is a guess from those misses. No binding energy was checked.", "properties": {"barrier for electrons": {"bar": "unchecked", "least_change_taken_as_resolved": "0.6 eV"}}, "failed": {"barrier for holes": "an error in a change of 1.12 eV, against a bar of 0.35 and 1.07 for predicting no change, mostly through three doubtful measurements among nine"}}, "caution": "Some of these results are doubtful; see the notes after them.", "first": {"name": "phosphorene", "formula": "P", "structure_type": "puckered, like black phosphorus", "edges_against_the_facing_vacuum_eV": {"r2SCAN": {"valence": -5.189, "conduction": -4.121}, "HSE06": {"valence": -5.442, "conduction": -3.887}, "HSE06_with_spin_orbit_shift": {"valence": -5.441, "conduction": -3.887}}, "edges_in_this_cell's_zone": ["0.09 Å⁻¹ from Γ", "Γ"], "gap_eV": 1.554, "least_direct_gap_eV": 1.555, "vacuum_rise_from_far_to_facing_side_eV": 0.0, "before_relaxing": {"symbols": ["P", "P", "P", "P"], "cell": [[3.2956, 0.0, 0.0], [0.0, 4.5368, 0.0], [0.0, 0.0, 16.0972]], "positions": [[0.0, 0.362944, 9.0972], [1.6478, 1.905456, 9.0972], [1.6478, 2.631344, 7.0], [0.0, -0.362944, 7.0]]}, "relaxed": {"symbols": ["P", "P", "P", "P"], "cell": [[3.280529, 0.0, 0.0], [0.0, 4.582374, 0.0], [0.0, 0.0, 16.082284]], "positions": [[0.0, 0.414175, 9.082284], [1.640265, 1.877012, 9.082284], [1.640265, 2.705361, 7.0], [0.0, 4.168199, 7.0]]}}, "second": {"name": "WSi2N4", "formula": "WSi2N4", "structure_type": "seven planes, like MoSi₂N₄", "edges_against_the_facing_vacuum_eV": {"r2SCAN": {"valence": -5.199, "conduction": -2.913}, "HSE06": {"valence": -5.583, "conduction": -2.824}, "HSE06_with_spin_orbit_shift": {"valence": -5.598, "conduction": -2.868}}, "edges_in_this_cell's_zone": ["Γ", "K"], "gap_eV": 2.73, "least_direct_gap_eV": 2.76, "vacuum_rise_from_far_to_facing_side_eV": 0.0, "before_relaxing": {"symbols": ["N", "Si", "N", "W", "N", "Si", "N"], "cell": [[2.9484, 0.0, 0.0], [-1.4742, 2.553389, 0.0], [0.0, 0.0, 21.318539]], "positions": [[1.4742, 0.85113, 7.0], [0.0, 1.70226, 7.643982], [0.0, 1.70226, 9.463982], [0.0, 0.0, 10.659269], [0.0, 1.70226, 11.854557], [0.0, 1.70226, 13.674557], [1.4742, 0.85113, 14.318539]]}, "relaxed": {"symbols": ["N", "Si", "N", "W", "N", "Si", "N"], "cell": [[2.895136, 0.0, 0.0], [-1.447568, 2.507261, 0.0], [0.0, 0.0, 20.969224]], "positions": [[1.447568, 0.835754, 7.0], [0.0, 1.671507, 7.492922], [0.0, 1.671507, 9.227917], [0.0, -0.0, 10.484612], [0.0, 1.671507, 11.741307], [0.0, 1.671507, 13.476302], [1.447568, 0.835754, 13.969224]]}}, "alignment": "type I, with both carriers lowest in phosphorene", "barriers_from_first_into_second_eV": {"electron": 0.851, "hole": 0.325}, "stack": {"principal_strains": [[0.0096, -0.0258], [0.028, -0.0093]], "spacing_A": 3.436, "rigid_binding_meV_per_A2": 19.32, "rise_of_second_sheet_by_the_dipole_eV": -0.168, "before_relaxing": {"symbols": ["P", "P", "P", "P", "P", "P", "P", "P", "P", "P", "P", "P", "P", "P", "P", "P", "P", "P", "P", "P", "P", "P", "P", "P", "N", "Si", "N", "W", "N", "Si", "N", "N", "Si", "N", "W", "N", "Si", "N", "N", "Si", "N", "W", "N", "Si", "N", "N", "Si", "N", "W", "N", "Si", "N", "N", "Si", "N", "W", "N", "Si", "N", "N", "Si", "N", "W", "N", "Si", "N", "N", "Si", "N", "W", "N", "Si", "N", "N", "Si", "N", "W", "N", "Si", "N", "N", "Si", "N", "W", "N", "Si", "N", "N", "Si", "N", "W", "N", "Si", "N", "N", "Si", "N", "W", "N", "Si", "N", "N", "Si", "N", "W", "N", "Si", "N"], "cell": [[8.928295, 0.0, 0.0], [-1e-06, 9.935758, 0.0], [0.0, 0.0, 26.255508]], "positions": [[0.403489, 6.623839, 9.082284], [1.828584, 4.967879, 9.082284], [2.635562, 4.967879, 7.0], [4.060658, 6.623839, 7.0], [4.867636, 6.623839, 9.082284], [6.292732, 4.967879, 9.082284], [7.099709, 4.967879, 7.0], [8.524805, 6.623839, 7.0], [0.403489, 3.311919, 9.082284], [1.828584, 1.655959, 9.082284], [2.635562, 1.655959, 7.0], [4.060658, 3.311919, 7.0], [4.867636, 3.311919, 9.082284], [6.292732, 1.655959, 9.082284], [7.099709, 1.655959, 7.0], [8.524806, 3.311919, 7.0], [0.403489, 0.0, 9.082284], [1.828584, 8.279798, 9.082284], [2.635561, 8.279798, 7.0], [4.060658, 0.0, 7.0], [4.867637, 0.0, 9.082284], [6.292732, 8.279798, 9.082284], [7.099709, 8.279798, 7.0], [8.524806, 0.0, 7.0], [6.262196, 3.481919, 19.255508], [6.262197, 1.82596, 18.762586], [6.262197, 1.82596, 17.027591], [7.750246, 2.65394, 15.770896], [6.262197, 1.82596, 14.514201], [6.262197, 1.82596, 12.779206], [6.262196, 3.481919, 12.286284], [4.774147, 0.99798, 19.255508], [4.774147, 9.277778, 18.762586], [4.774147, 9.277778, 17.027591], [6.262197, 0.17, 15.770896], [4.774147, 9.277778, 14.514201], [4.774147, 9.277778, 12.779206], [4.774147, 0.99798, 12.286284], [6.262196, 8.449798, 19.255508], [6.262197, 6.793839, 18.762586], [6.262197, 6.793839, 17.027591], [7.750245, 7.621819, 15.770896], [6.262197, 6.793839, 14.514201], [6.262197, 6.793839, 12.779206], [6.262196, 8.449798, 12.286284], [4.774147, 5.965859, 19.255508], [4.774148, 4.309899, 18.762586], [4.774148, 4.309899, 17.027591], [6.262196, 5.137879, 15.770896], [4.774148, 4.309899, 14.514201], [4.774148, 4.309899, 12.779206], [4.774147, 5.965859, 12.286284], [3.286098, 3.481919, 19.255508], [3.286099, 1.82596, 18.762586], [3.286099, 1.82596, 17.027591], [4.774147, 2.65394, 15.770896], [3.286099, 1.82596, 14.514201], [3.286099, 1.82596, 12.779206], [3.286098, 3.481919, 12.286284], [1.798049, 0.99798, 19.255508], [1.798049, 9.277778, 18.762586], [1.798049, 9.277778, 17.027591], [3.286098, 0.17, 15.770896], [1.798049, 9.277778, 14.514201], [1.798049, 9.277778, 12.779206], [1.798049, 0.99798, 12.286284], [3.286098, 8.449798, 19.255508], [3.286098, 6.793839, 18.762586], [3.286098, 6.793839, 17.027591], [4.774147, 7.621819, 15.770896], [3.286098, 6.793839, 14.514201], [3.286098, 6.793839, 12.779206], [3.286098, 8.449798, 12.286284], [1.798049, 5.965859, 19.255508], [1.798049, 4.309899, 18.762586], [1.798049, 4.309899, 17.027591], [3.286098, 5.137879, 15.770896], [1.798049, 4.309899, 14.514201], [1.798049, 4.309899, 12.779206], [1.798049, 5.965859, 12.286284], [0.31, 3.481919, 19.255508], [0.31, 1.82596, 18.762586], [0.31, 1.82596, 17.027591], [1.798049, 2.65394, 15.770896], [0.31, 1.82596, 14.514201], [0.31, 1.82596, 12.779206], [0.31, 3.481919, 12.286284], [7.750245, 0.99798, 19.255508], [7.750246, 9.277778, 18.762586], [7.750246, 9.277778, 17.027591], [0.31, 0.17, 15.770896], [7.750246, 9.277778, 14.514201], [7.750246, 9.277778, 12.779206], [7.750245, 0.99798, 12.286284], [0.309999, 8.449798, 19.255508], [0.31, 6.793839, 18.762586], [0.31, 6.793839, 17.027591], [1.798049, 7.621819, 15.770896], [0.31, 6.793839, 14.514201], [0.31, 6.793839, 12.779206], [0.309999, 8.449798, 12.286284], [7.750245, 5.965859, 19.255508], [7.750246, 4.309899, 18.762586], [7.750246, 4.309899, 17.027591], [0.31, 5.137879, 15.770896], [7.750246, 4.309899, 14.514201], [7.750246, 4.309899, 12.779206], [7.750245, 5.965859, 12.286284]]}, "relaxed": {"symbols": ["P", "P", "P", "P", "P", "P", "P", "P", "P", "P", "P", "P", "P", "P", "P", "P", "P", "P", "P", "P", "P", "P", "P", "P", "N", "Si", "N", "W", "N", "Si", "N", "N", "Si", "N", "W", "N", "Si", "N", "N", "Si", "N", "W", "N", "Si", "N", "N", "Si", "N", "W", "N", "Si", "N", "N", "Si", "N", "W", "N", "Si", "N", "N", "Si", "N", "W", "N", "Si", "N", "N", "Si", "N", "W", "N", "Si", "N", "N", "Si", "N", "W", "N", "Si", "N", "N", "Si", "N", "W", "N", "Si", "N", "N", "Si", "N", "W", "N", "Si", "N", "N", "Si", "N", "W", "N", "Si", "N", "N", "Si", "N", "W", "N", "Si", "N"], "cell": [[8.928295, 0.0, 0.0], [-1e-06, 9.935758, 0.0], [0.0, 0.0, 26.477958]], "positions": [[0.388145, 6.623248, 9.108398], [1.846894, 4.964386, 9.103293], [2.619464, 4.967188, 7.004858], [4.077056, 6.624016, 7.002108], [4.847995, 6.626953, 9.098929], [6.309887, 4.968766, 9.105172], [7.083243, 4.968291, 7.00601], [8.541338, 6.622773, 7.007801], [0.38166, 3.310168, 9.095498], [1.849929, 1.658688, 9.099047], [2.619796, 1.655932, 7.002371], [4.076906, 3.311992, 7.006716], [4.850466, 3.312539, 9.106367], [6.307719, 1.655728, 9.108272], [7.083601, 1.6551, 7.007702], [8.540689, 3.311402, 7.0], [0.386696, 0.001497, 9.105345], [1.845007, 8.280073, 9.106198], [2.619751, 8.279771, 7.006462], [4.077322, -0.001013, 7.004819], [4.850215, -0.004213, 9.103352], [6.316408, 8.27829, 9.095776], [7.084469, 8.279406, 7.000247], [8.541918, 0.000868, 7.006143], [6.261319, 3.500759, 19.477911], [6.261492, 1.826823, 18.995037], [6.261814, 1.815558, 17.257265], [7.750488, 2.635794, 16.007076], [6.262348, 1.815777, 14.756915], [6.263996, 1.826687, 13.018717], [6.261686, 3.500141, 12.536211], [4.773764, 1.017198, 19.477743], [4.773204, 9.279064, 18.994953], [4.77464, 9.267565, 17.257264], [6.263302, 0.151498, 16.006819], [4.774322, 9.268646, 14.758066], [4.772595, 9.279885, 13.020907], [4.775399, 1.018728, 12.53797], [6.26131, 8.468668, 19.47795], [6.26148, 6.794696, 18.995151], [6.261815, 6.783421, 17.257513], [7.75064, 7.603625, 16.007027], [6.262041, 6.783623, 14.758723], [6.263141, 6.793901, 13.022341], [6.259594, 8.468893, 12.54276], [4.773748, 5.985038, 19.477825], [4.773186, 4.311141, 18.994942], [4.774662, 4.299288, 17.257202], [6.263001, 5.118947, 16.007388], [4.774664, 4.299005, 14.757061], [4.773098, 4.308859, 13.019565], [4.776561, 5.982588, 12.540264], [3.285192, 3.500753, 19.477832], [3.285397, 1.826831, 18.99506], [3.285723, 1.815517, 17.257243], [4.774279, 2.635381, 16.006742], [3.285704, 1.814836, 14.755839], [3.28549, 1.827279, 13.016773], [3.284126, 3.500986, 12.539482], [1.797743, 1.017137, 19.477824], [1.797077, 9.279013, 18.994927], [1.798513, 9.267192, 17.257239], [3.286475, 0.151639, 16.007214], [1.798215, 9.267147, 14.757289], [1.798681, 9.277037, 13.019977], [1.796224, 1.014662, 12.539715], [3.28523, 8.46864, 19.477835], [3.285388, 6.794684, 18.995075], [3.285781, 6.783405, 17.25724], [4.774257, 7.603728, 16.007084], [3.28631, 6.782688, 14.756025], [3.287365, 6.795221, 13.017178], [3.287469, 8.468821, 12.540196], [1.79768, 5.985086, 19.477758], [1.797062, 4.31118, 18.994965], [1.798531, 4.299665, 17.25727], [3.287155, 5.119561, 16.007297], [1.79876, 4.300805, 14.758329], [1.799371, 4.311997, 13.021255], [1.79781, 5.986314, 12.537735], [0.309115, 3.500761, 19.477958], [0.309266, 1.826857, 18.995155], [0.309711, 1.815528, 17.257524], [1.798499, 2.635828, 16.007065], [0.309973, 1.815624, 14.758637], [0.309384, 1.826126, 13.022132], [0.312156, 3.501246, 12.543607], [7.749871, 1.017152, 19.47778], [7.749279, 9.279038, 18.994994], [7.750739, 9.267328, 17.257221], [0.310491, 0.151134, 16.007359], [7.751, 9.266893, 14.756056], [7.750594, 9.279069, 13.017105], [7.751711, 1.016917, 12.539703], [0.309105, 8.46864, 19.477904], [0.309295, 6.794698, 18.995044], [0.309702, 6.783437, 17.257251], [1.7985, 7.603227, 16.006686], [0.309847, 6.783511, 14.75654], [0.308615, 6.7946, 13.018072], [0.310455, 8.468054, 12.536172], [7.749895, 5.985052, 19.477788], [7.749296, 4.311153, 18.99501], [7.750701, 4.299494, 17.257215], [0.31031, 5.119512, 16.006834], [7.750084, 4.299183, 14.756143], [7.74998, 4.311406, 13.017223], [7.749374, 5.985203, 12.539462]]}}, "notes_on_the_results": {"warnings": ["One barrier is too near zero for this method to settle the type of alignment."]}, "run_times": ["r²SCAN+rVV10 relaxation of a free sheet in VASP, on 10×7 k-points (4 atoms): 327 s on 16 vCPUs (Intel Xeon).", "r²SCAN and HSE06 bands of a free sheet in VASP, on 14×10 k-points (4 atoms): 232 s on 16 vCPUs (AMD EPYC).", "r²SCAN bands of a free sheet with spin–orbit coupling in VASP, on 42×30 k-points (4 atoms): 852 s on 16 vCPUs (AMD EPYC).", "r²SCAN+rVV10 relaxation of a free sheet in VASP, on 11×11 k-points (7 atoms): 219 s on 16 vCPUs (AMD EPYC).", "r²SCAN and HSE06 bands of a free sheet in VASP, on 18×18 k-points (7 atoms): 476 s on 16 vCPUs (Intel Xeon).", "r²SCAN bands of a free sheet with spin–orbit coupling in VASP, on 36×36 k-points (7 atoms): 925 s on 16 vCPUs (AMD EPYC).", "r²SCAN+rVV10 search for the stack's spacing in VASP, on 3×3 k-points (108 atoms): 2,680 s on 16 vCPUs (AMD EPYC).", "r²SCAN+rVV10 relaxation of the stack in VASP, on 3×3 k-points (108 atoms): 3,882 s on 16 vCPUs (AMD EPYC).", "r²SCAN+rVV10 energy and dipole of the stack in VASP, on 3×3 k-points (108 atoms): 1,871 s on 16 vCPUs (AMD EPYC).", "r²SCAN+rVV10 energy and dipole of the stack's lower sheet in VASP, on 3×3 k-points (24 atoms): 259 s on 16 vCPUs (AMD EPYC).", "r²SCAN+rVV10 energy and dipole of the stack's upper sheet in VASP, on 3×3 k-points (84 atoms): 1,168 s on 16 vCPUs (AMD EPYC)."]}